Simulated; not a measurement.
{"material": "amorphous SiO₂/largely crystalline HfO₂ with an oxide layer of 50% Be and 50% P", "family": "dipole layers between amorphous silica and largely crystalline hafnia", "design": {"dopant": "Be", "codopant": "P", "share": 50}, "added_cations_1e14_per_cm2": {"Be": 3.63, "P": 3.63}, "method": "Learned potentials made this structure. NEP89 quenched the two films, and PET-MAD relaxed them, and then, with every mass set to 25 u, melted the middle of the stack at 5000 K, held it at 3200 K for 4.5 ps, cooled it to 1400 K in 9 ps and then to 100 K, and relaxed it. r²SCAN at 500 eV (PAW, Γ point, dipole correction) then relaxed it for up to 12 steps, towards 0.12 eV/Å. Atoms tagged 0 stayed where the potentials put them, and those tagged 2 moved as one body. The undoped stacks' and crystalline oxides' values were calculated beforehand in the DFT code, with the same PAW files. A threshold shift is the vacuum step of a blank, which is the same stack with a layer of HfO₂, less this stack's. In trials with P alone, no chain of bonds joined the silica to the hafnia in 3 of 16 cells. The shift of such a cell is that of two separate faces with the oxide between them, and not of a bonded gate stack.", "check_against_measurements": "This method missed its check: for six elements, differences between mean shifts were 0.32 V off, where 0.25 was allowed and predicting no change gives 0.44. That supports a large change's direction, and not its size. The other quantities are unchecked. No measured shift was compared for Be. No measured shift was compared for P.", "limits": "There is no silicon channel, gate metal or fixed charge, and the layer was put at the interface by hand. The potentials have no explicit long-range electrostatics. PET-MAD's energies favour large dipoles more than r²SCAN's do, so it probably exaggerates differences between layers. The slab's free faces can set its gap. The melt's height is fixed by an assumed volume for each oxide, which the added thickness mostly repeats.", "note": "This is one small glass. Its step scatters from glass to glass by 0.6 to 1.2 V, depending on the layer, so only the mean of many is a prediction. A state's shares are as the DFT code divides it among the atoms, and another division would give other shares.", "zero_of_the_shifts": "The blank only adds HfO₂ to HfO₂, which should shift nothing, yet its vacuum step lies 0.26 ± 0.05 V from that of the stack with no layer, for an unknown cause. So the zero of these shifts is unsure by about that much, and those from the blank were mostly more negative than the measured ones. This layer's mean shift is negative from the blank and positive from the stack with no layer, so the calculation doesn't show which way it moves a threshold.", "threshold_shift_of_all_cells_V": {"mean": -0.254, "standard_error": 0.106, "cells": 126, "mean_from_the_stack_with_no_layer": 0.026}, "r2SCAN": {"vacuum_step_hafnia_less_silica_eV": 0.262, "slab_gap_eV": 3.443, "highest_filled_state_shares": {"Si": 0.0, "O": 0.96, "Hf": 0.04, "Be": 0.0, "P": 0.0}, "lowest_empty_state_shares": {"Si": 0.38, "O": 0.6, "Hf": 0.01, "Be": 0.0, "P": 0.01}, "threshold_shift_V": -1.805, "largest_force_left_eV_per_angstrom": 0.107, "dopants": {"Be": {"effective_coordination_number": 3.34, "oxygen_bond_angstrom": 1.57, "share_of_its_oxygens_on_Si": 0.43, "share_of_its_oxygens_on_Hf": 0.57}, "P": {"effective_coordination_number": 3.91, "oxygen_bond_angstrom": 1.537, "share_of_its_oxygens_on_Si": 0.5, "share_of_its_oxygens_on_Hf": 0.31}}, "Si_O_Si_bridges": 40, "oxygens_on_one_Si": 15, "O_O_bonds": 0}, "structure_from_the_learned_potentials": {"cell_angstrom": [10.5, 10.5, 29.0], "elements": "Si O Si Si Si O O O O Si O O Si O O O O O Si O O Si O O Si Si O Si O Si O O O O Si O O Si O Si O O O Si Si O Si Si Si O Si O O O Si O O O O O O O O Si O O O O O Si O O Hf O Hf O O O O O O Hf O O O Hf Hf O Hf O O Hf Hf Hf O O Hf O Hf O O Hf Hf Hf O Hf O O O Hf O O Hf Hf Hf O O O O O O Hf O O Hf O O O O O O O O O O Hf O O Hf Hf O O O O Be O O Be O P O Be O O P O P O P O O Be O O O O", "tags": "0000100111000100000111001101100111011011100001101100001110011011110010002212121222122121222221112111211221222211221221211221112222211111121111111111111111111111111111", "positions_angstrom": [[8.664, 9.329, 6.28], [10.185, 8.838, 6.219], [7.684, 6.596, 6.133], [7.259, 2.282, 8.559], [8.924, 8.452, 10.946], [2.057, 10.131, 6.201], [5.978, 1.662, 7.765], [2.84, 4.903, 10.958], [4.391, 6.392, 12.528], [2.853, 2.442, 9.068], [9.453, 3.037, 5.286], [3.985, 9.291, 7.676], [4.941, 5.082, 6.306], [10.296, 0.315, 9.34], [10.035, 4.465, 7.535], [1.264, 8.725, 8.265], [8.048, 9.364, 7.8], [1.68, 3.224, 8.332], [7.469, 8.053, 8.6], [5.892, 0.852, 12.017], [3.655, 7.452, 9.862], [0.218, 8.733, 14.897], [6.226, 5.941, 5.79], [8.746, 0.332, 5.67], [5.312, 4.402, 9.245], [3.458, 6.456, 11.188], [8.416, 2.32, 7.444], [9.19, 0.869, 10.452], [4.262, 3.151, 9.252], [5.539, 1.998, 6.219], [4.389, 0.881, 5.949], [7.493, 2.883, 12.959], [9.828, 8.245, 9.616], [7.805, 1.358, 9.756], [3.386, 0.126, 6.99], [6.618, 5.383, 13.067], [0.965, 3.797, 12.396], [2.026, 5.938, 6.154], [8.692, 10.028, 11.307], [5.731, 9.834, 11.575], [6.798, 3.73, 9.125], [6.88, 1.986, 5.297], [7.811, 8.13, 5.532], [4.512, 8.522, 8.978], [0.859, 4.606, 8.449], [9.848, 1.987, 11.329], [5.942, 2.267, 12.855], [1.22, 8.806, 6.643], [7.506, 4.268, 13.821], [5.217, 5.371, 10.518], [9.922, 4.499, 5.906], [8.8, 5.603, 5.511], [1.813, 5.718, 7.754], [5.887, 7.891, 8.459], [0.989, 8.193, 12.118], [0.59, 4.649, 10.068], [6.043, 8.677, 12.549], [4.932, 5.23, 7.91], [3.539, 5.602, 5.688], [1.229, 9.349, 10.97], [9.83, 10.127, 14.759], [0.9, 5.006, 5.39], [4.994, 9.658, 10.171], [0.494, 9.36, 9.505], [7.547, 7.939, 10.26], [9.866, 7.783, 12.091], [4.967, 3.49, 5.995], [1.839, 7.519, 5.901], [1.235, 8.7, 13.643], [8.409, 1.913, 5.872], [7.998, 6.759, 7.748], [3.024, 1.074, 8.234], [6.202, 5.274, 22.188], [7.314, 3.524, 21.897], [2.691, 0.053, 19.357], [10.035, 0.022, 21.7], [5.56, 1.861, 14.429], [7.644, 1.775, 23.711], [9.937, 7.293, 14.822], [4.836, 1.771, 23.663], [10.034, 3.517, 21.696], [3.538, 0.021, 23.287], [4.886, 5.994, 15.472], [2.066, 0.02, 21.895], [7.315, 0.026, 21.898], [10.497, 8.845, 18.351], [0.95, 1.771, 22.177], [6.087, 7.057, 17.905], [0.952, 8.771, 22.179], [2.394, 8.772, 23.709], [2.393, 1.774, 23.703], [8.79, 3.521, 23.285], [0.952, 5.27, 22.178], [10.303, 5.465, 18.479], [9.064, 7.515, 18.596], [8.586, 2.509, 18.616], [6.203, 8.775, 22.186], [5.796, 9.938, 18.186], [7.324, 6.951, 19.478], [6.218, 5.386, 20.162], [4.786, 0.024, 21.704], [4.722, 8.597, 17.036], [2.675, 6.948, 19.406], [8.789, 0.024, 23.286], [7.646, 5.272, 23.714], [10.374, 1.786, 18.329], [10.088, 1.772, 23.656], [4.836, 5.273, 23.662], [2.064, 7.021, 21.896], [6.2, 1.774, 22.187], [8.71, 5.181, 19.585], [4.669, 3.337, 16.323], [3.538, 7.02, 23.288], [3.536, 3.521, 23.287], [7.243, 0.818, 18.381], [10.033, 7.02, 21.696], [4.836, 8.771, 23.659], [7.543, 6.861, 15.184], [2.393, 5.271, 23.708], [1.07, 1.746, 20.031], [6.477, 4.259, 17.912], [8.792, 7.022, 23.287], [7.646, 8.778, 23.713], [1.271, 5.336, 20.07], [2.405, 3.462, 19.663], [1.059, 6.994, 18.198], [4.785, 7.022, 21.703], [10.088, 5.269, 23.653], [4.785, 3.522, 21.704], [2.065, 3.523, 21.891], [10.088, 8.767, 23.655], [9.984, 1.639, 16.313], [3.853, 8.829, 19.609], [6.566, 8.67, 20.148], [3.498, 1.853, 19.263], [5.664, 7.102, 14.076], [3.558, 4.969, 18.948], [7.314, 7.025, 21.903], [7.245, 3.72, 19.586], [4.918, 5.325, 17.333], [3.564, 7.052, 17.609], [1.275, 8.849, 19.915], [9.386, 5.62, 16.58], [10.442, 1.918, 13.916], [0.019, 2.522, 12.539], [5.022, 3.415, 12.302], [8.932, 5.018, 14.215], [1.885, 10.204, 16.613], [1.566, 0.618, 15.358], [5.882, 2.667, 15.742], [0.831, 3.63, 18.208], [5.337, 9.274, 19.538], [9.067, 10.412, 18.441], [3.251, 9.956, 17.317], [1.629, 3.976, 11.071], [6.907, 3.779, 15.276], [8.904, 6.213, 15.267], [2.018, 7.036, 11.783], [0.114, 1.003, 15.079], [5.171, 8.688, 15.178], [6.49, 1.799, 19.93], [5.362, 4.95, 12.07], [0.841, 8.844, 16.381], [6.613, 1.682, 16.657], [1.127, 0.188, 18.008], [2.158, 2.565, 10.604]]}, "structure_after_r2SCAN": {"cell_angstrom": [10.5, 10.5, 29.0], "elements": "Si O Si Si Si O O O O Si O O Si O O O O O Si O O Si O O Si Si O Si O Si O O O O Si O O Si O Si O O O Si Si O Si Si Si O Si O O O Si O O O O O O O O Si O O O O O Si O O Hf O Hf O O O O O O Hf O O O Hf Hf O Hf O O Hf Hf Hf O O Hf O Hf O O Hf Hf Hf O Hf O O O Hf O O Hf Hf Hf O O O O O O Hf O O Hf O O O O O O O O O O Hf O O Hf Hf O O O O Be O O Be O P O Be O O P O P O P O O Be O O O O", "tags": "0000100111000100000111001101100111011011100001101100001110011011110010002212121222122121222221112111211221222211221221211221112222211111121111111111111111111111111111", "positions_angstrom": [[8.664, 9.329, 6.28], [10.185, 8.838, 6.219], [7.684, 6.596, 6.133], [7.259, 2.282, 8.559], [8.9, 8.486, 10.925], [2.057, 10.131, 6.201], [5.978, 1.662, 7.765], [2.806, 4.914, 10.889], [4.281, 6.421, 12.477], [2.858, 2.445, 9.068], [9.453, 3.037, 5.286], [3.985, 9.291, 7.676], [4.941, 5.082, 6.306], [10.307, 0.338, 9.307], [10.035, 4.465, 7.535], [1.264, 8.725, 8.265], [8.048, 9.364, 7.8], [1.68, 3.224, 8.332], [7.469, 8.053, 8.6], [5.716, 0.91, 11.978], [3.609, 7.46, 9.823], [0.035, 8.773, 14.814], [6.226, 5.941, 5.79], [8.746, 0.332, 5.67], [5.314, 4.405, 9.247], [3.367, 6.481, 11.145], [8.416, 2.32, 7.444], [9.198, 0.894, 10.42], [4.267, 3.149, 9.239], [5.539, 1.998, 6.219], [4.389, 0.881, 5.949], [7.332, 2.91, 12.926], [9.801, 8.277, 9.588], [7.79, 1.334, 9.736], [3.386, 0.126, 6.99], [6.481, 5.415, 13.033], [0.964, 3.801, 12.381], [2.026, 5.938, 6.154], [8.74, 10.062, 11.292], [5.597, 9.882, 11.581], [6.801, 3.73, 9.114], [6.88, 1.986, 5.297], [7.811, 8.13, 5.532], [4.512, 8.522, 8.978], [0.859, 4.606, 8.449], [9.836, 2.065, 11.238], [5.774, 2.324, 12.818], [1.22, 8.806, 6.643], [7.342, 4.291, 13.794], [5.217, 5.397, 10.489], [9.922, 4.499, 5.906], [8.8, 5.603, 5.511], [1.813, 5.718, 7.754], [5.887, 7.891, 8.459], [0.92, 8.191, 12.101], [0.557, 4.63, 10.056], [5.942, 8.729, 12.539], [4.932, 5.23, 7.91], [3.539, 5.602, 5.688], [1.197, 9.356, 10.964], [9.649, 10.155, 14.584], [0.9, 5.006, 5.39], [4.924, 9.677, 10.15], [0.481, 9.375, 9.492], [7.528, 7.968, 10.254], [9.81, 7.769, 12.052], [4.967, 3.49, 5.995], [1.839, 7.519, 5.901], [1.136, 8.7, 13.624], [8.409, 1.913, 5.872], [7.998, 6.759, 7.748], [3.024, 1.074, 8.234], [5.836, 5.352, 22.096], [6.948, 3.602, 21.805], [2.37, 0.117, 19.314], [9.669, 0.099, 21.608], [5.345, 1.928, 14.369], [7.278, 1.853, 23.619], [9.741, 7.343, 14.717], [4.47, 1.849, 23.571], [9.668, 3.595, 21.603], [3.172, 0.099, 23.194], [4.671, 6.024, 15.405], [1.7, 0.098, 21.802], [6.949, 0.104, 21.806], [10.193, 8.917, 18.279], [0.584, 1.849, 22.084], [5.802, 7.126, 17.83], [0.586, 8.849, 22.087], [2.028, 8.85, 23.617], [2.027, 1.852, 23.61], [8.424, 3.599, 23.192], [0.586, 5.348, 22.085], [10.014, 5.549, 18.431], [8.774, 7.579, 18.538], [8.263, 2.57, 18.518], [5.837, 8.853, 22.094], [5.489, 10.008, 18.099], [7.024, 7.026, 19.424], [5.899, 5.463, 20.061], [4.42, 0.102, 21.611], [4.424, 8.66, 16.967], [2.379, 7.014, 19.321], [8.423, 0.101, 23.194], [7.28, 5.35, 23.621], [10.054, 1.861, 18.231], [9.722, 1.85, 23.564], [4.47, 5.35, 23.57], [1.698, 7.099, 21.803], [5.834, 1.852, 22.094], [8.402, 5.252, 19.503], [4.411, 3.418, 16.21], [3.172, 7.098, 23.195], [3.17, 3.599, 23.194], [6.944, 0.875, 18.345], [9.667, 7.098, 21.604], [4.47, 8.849, 23.567], [7.361, 6.924, 15.113], [2.027, 5.349, 23.616], [0.721, 1.834, 19.944], [6.194, 4.319, 17.838], [8.426, 7.099, 23.195], [7.28, 8.855, 23.621], [0.951, 5.409, 19.988], [2.065, 3.527, 19.588], [0.773, 7.077, 18.123], [4.419, 7.1, 21.61], [9.722, 5.347, 23.56], [4.419, 3.599, 21.612], [1.699, 3.601, 21.799], [9.722, 8.844, 23.563], [9.664, 1.632, 16.204], [3.55, 8.886, 19.528], [6.252, 8.754, 20.056], [3.155, 1.919, 19.2], [5.492, 7.136, 14.075], [3.229, 5.03, 18.862], [6.948, 7.103, 21.811], [6.955, 3.793, 19.523], [4.636, 5.386, 17.288], [3.274, 7.112, 17.525], [0.952, 8.938, 19.841], [9.173, 5.704, 16.51], [10.216, 1.988, 13.84], [-0.061, 2.587, 12.493], [4.872, 3.473, 12.24], [8.764, 5.057, 14.166], [1.596, 10.285, 16.577], [1.318, 0.702, 15.308], [5.643, 2.74, 15.691], [0.508, 3.703, 18.117], [5.026, 9.343, 19.44], [8.768, 10.483, 18.382], [2.951, 10.01, 17.263], [1.614, 3.969, 11.05], [6.717, 3.815, 15.238], [8.719, 6.269, 15.19], [1.919, 7.023, 11.727], [-0.132, 1.047, 14.99], [4.906, 8.722, 15.105], [6.177, 1.877, 19.859], [5.267, 4.996, 12.039], [0.581, 8.918, 16.314], [6.321, 1.735, 16.613], [0.825, 0.266, 17.937], [2.158, 2.56, 10.598]]}, "run_times": ["melt and quench of 2 cells with the learned potential PET-MAD, 64 runs (166 atoms): 2,256 to 5,092 s each on 4 vCPUs (AMD EPYC, Intel Xeon).", "r²SCAN relaxation, 126 runs (166 atoms): 120 to 810 s each on 16 vCPUs (AMD EPYC, Intel Xeon).", "HSE06 single point, 4 runs (166 atoms): 592 to 668 s each on 16 vCPUs (AMD EPYC, Intel Xeon)."]}